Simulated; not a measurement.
{"material": "amorphous B₆₉C₃₁ at 2.101 g/cm³", "family": "covalent amorphous films", "design": {"base": "B", "second": "C", "second_percent": 31, "third": null, "third_percent": 0, "fourth": null, "fourth_percent": 0, "packing": 77}, "nominal_atomic_percent": {"B": 69.0, "C": 31.0}, "method": "One cell of this glass, which learned potentials quenched from the melt and DFT then relaxed. One cell's values scatter about the glass's. Springs hindered gas molecules from forming while it was hot, and where there is Si they also hinder any O from bonding to C or H. The density is an input. So fast a quench leaves far more dangling bonds than a real film has, and the composition may really crystallise or unmix. VASP then calculated the cells in r²SCAN+rVV10 at one k-point, without spin. A cell counts as relaxed if no force is over 0.15 eV/Å. A learned potential proposes how the ions follow a strain or a field, and directions in which it slides are pinned. That can leave one cell's modulus a fifth too high. The moduli are Voigt's averages, an upper bound. Neighbours are counted within 0.4 Å of the sum of their covalent radii but not across four-membered rings, and their means are over the atoms other than hydrogen. The mean bond length averages each kind of bond's median, and leaves out bonds to hydrogen. The formation energy is from the elements' crystals and molecules, whose runs had their own cutoff and k-meshes, with no correction. The electrons' responses are plain r²SCAN's. The spectrum is of independent electrons on a finer mesh, with the empty bands raised by HSE06's shift. The index is at 633 nm, from ε∞ in a finite field, with that spectrum's dispersion. A defect's absorption can pull a cell's index below √ε∞.", "check_against_measurements": {"summary": "Against measurements on deposited films, at their measured densities, this method's mean error, and its root-mean-square error in a change, were: Young's modulus 15% high and 31% (9 cases, and 4 with no value); index 31% high and 76% (10 cases, and 7 with no value); dielectric constant κ 4% low and 23% (13 cases, and 1 with no value). Over amorphous materials of all sorts, they were 1% high and 2% for 50 bond lengths, and 1% high and 13% for 53 coordination numbers. The index did no better than predicting no change. No formation energy or thermal conductivity was compared.", "properties": {"Young's modulus": {"bar": "missed, with an error in a change of 31%, against a bar of 22% and 143% for predicting no change", "least_change_taken_as_resolved": "37%"}, "dielectric constant κ": {"bar": "missed, with an error in a change of 23%, against a bar of 15% and 40% for predicting no change", "least_change_taken_as_resolved": "27%"}, "mean bond length": {"bar": "missed, with an error in a change of 2.7% among films, against a bar of 2% and 22% for predicting no change", "least_change_taken_as_resolved": "4%"}, "mean coordination number": {"bar": "missed, with an error in a change of 13% (15% among films), against a bar of 10% and 69% for predicting no change", "least_change_taken_as_resolved": "17%"}}, "failed": {"refractive index": "an error in a change of 76%, against a bar of 3.5% and 18% for predicting no change"}}, "atoms_in_the_cell": {"B": 68, "C": 31}, "density_g_per_cm3": 2.101, "mean_coordination": 4.424, "mean_bond_length_angstrom": 1.692, "formation_energy_ev_per_atom": 0.325, "pressure_gpa": -6.585, "hse06_gap_between_levels_at_gamma_ev": 0.758, "failures": ["It gave no response to a field. Its gap in r²SCAN is under 0.25 eV, which is too narrow for a finite field.", "It gave no elastic constants. The learned potential, which proposes the ions' moves, kept sliding into other minima."], "structure_from_the_learned_potential": {"cubic_cell_side_angstrom": 9.566, "positions_angstrom": {"B": [[0.204, 2.216, 4.234], [1.121, 2.071, 2.229], [8.011, 7.232, 8.663], [2.667, 3.824, 1.656], [1.174, 0.647, 9.287], [6.459, 3.05, 5.857], [3.274, 7.098, 3.788], [5.307, 2.265, 1.737], [9.206, 5.619, 5.309], [9.135, 0.944, 8.565], [6.833, 9.017, 2.304], [3.532, 1.897, 0.695], [3.529, 3.841, 5.088], [2.708, 4.17, 8.103], [7.299, 4.723, 0.089], [8.778, 7.023, 6.475], [8.951, 0.185, 0.487], [2.264, 1.934, 6.719], [4.234, 7.031, 8.155], [3.902, 3.05, 6.64], [6.78, 6.186, 3.23], [7.096, 5.059, 7.288], [5.866, 5.163, 4.348], [3.449, 4.892, 6.624], [3.513, 4.708, 0.064], [2.199, 0.272, 3.764], [5.037, 9.381, 4.155], [7.728, 3.51, 2.002], [6.549, 6.882, 1.697], [5.993, 3.113, 8.174], [4.761, 5.284, 8.478], [2.429, 7.066, 8.344], [8.703, 5.713, 7.713], [1.857, 5.634, 7.32], [4.574, 7.712, 0.358], [1.899, 8.106, 4.315], [4.169, 3.46, 1.052], [0.374, 7.433, 4.032], [4.386, 8.205, 2.913], [3.172, 6.677, 6.706], [3.17, 7.716, 5.445], [8.931, 5.908, 9.424], [4.698, 7.722, 4.576], [7.196, 1.943, 1.751], [4.81, 8.661, 8.443], [3.576, 0.943, 4.666], [5.051, 9.32, 0.591], [4.262, 9.144, 5.75], [5.631, 1.21, 7.442], [3.785, 0.281, 2.904], [0.67, 0.09, 7.667], [2.586, 8.423, 2.728], [8.0, 2.148, 8.981], [4.585, 3.596, 2.635], [9.1, 8.593, 8.728], [1.375, 8.429, 8.701], [7.288, 7.705, 4.426], [1.041, 5.772, 1.973], [8.245, 6.459, 2.261], [1.128, 8.038, 1.802], [7.265, 0.848, 4.539], [6.094, 6.161, 6.241], [6.402, 0.874, 0.402], [0.228, 3.834, 0.657], [2.019, 5.514, 9.185], [7.707, 4.744, 3.227], [2.472, 9.311, 5.471], [3.577, 6.394, 0.024]], "C": [[1.032, 1.367, 3.466], [5.354, 2.629, 6.841], [6.512, 1.73, 8.673], [0.167, 6.985, 2.554], [2.294, 5.051, 2.562], [8.725, 7.268, 4.979], [6.902, 4.533, 5.658], [7.413, 6.685, 7.287], [4.392, 4.541, 3.858], [6.199, 4.584, 8.566], [1.454, 2.863, 1.029], [8.239, 3.436, 0.44], [2.278, 2.689, 8.075], [8.291, 4.441, 4.774], [4.91, 9.452, 7.192], [6.001, 6.812, 4.711], [1.684, 0.473, 6.596], [3.127, 2.397, 5.383], [0.687, 8.804, 0.522], [7.624, 6.277, 0.673], [3.267, 5.544, 3.41], [0.657, 5.34, 0.484], [4.652, 5.982, 6.993], [6.734, 9.216, 3.908], [0.358, 5.75, 6.697], [2.126, 1.945, 9.425], [4.347, 0.918, 1.524], [5.51, 8.063, 1.708], [8.618, 2.997, 4.765], [7.636, 0.468, 1.397], [7.536, 2.149, 5.133]]}}, "structure_relaxed_by_dft": {"cubic_cell_side_angstrom": 9.566, "positions_angstrom": {"B": [[0.13, 2.22, 4.078], [1.185, 2.069, 2.223], [8.042, 7.232, 8.718], [2.714, 3.861, 1.725], [1.247, 0.682, 9.29], [6.425, 3.051, 5.843], [3.261, 7.128, 3.797], [5.357, 2.444, 1.811], [9.146, 5.61, 5.324], [9.203, 0.995, 8.609], [6.762, 9.061, 2.297], [3.643, 1.96, 0.692], [3.496, 3.86, 5.14], [2.741, 4.211, 8.16], [7.362, 4.732, 0.041], [8.789, 6.992, 6.47], [8.963, 0.22, 0.519], [2.248, 1.953, 6.734], [4.258, 7.038, 8.131], [3.862, 2.984, 6.65], [6.732, 6.128, 3.196], [7.069, 5.084, 7.296], [5.782, 5.177, 4.374], [3.436, 4.916, 6.632], [3.531, 4.746, 0.057], [2.184, 0.257, 3.779], [5.023, 9.395, 4.134], [7.709, 3.521, 1.887], [6.473, 6.822, 1.668], [6.004, 3.043, 8.163], [4.748, 5.163, 8.462], [2.419, 7.064, 8.347], [8.716, 5.687, 7.764], [1.862, 5.626, 7.327], [4.547, 7.716, 0.352], [1.872, 8.11, 4.333], [4.219, 3.516, 1.084], [0.369, 7.42, 4.03], [4.385, 8.203, 2.927], [3.131, 6.675, 6.717], [3.165, 7.711, 5.468], [8.928, 5.861, 9.433], [4.682, 7.75, 4.589], [7.011, 1.931, 1.74], [4.915, 8.674, 8.462], [3.579, 0.96, 4.662], [5.071, 9.316, 0.61], [4.28, 9.14, 5.756], [5.64, 1.203, 7.429], [3.777, 0.281, 2.894], [0.676, 0.105, 7.669], [2.588, 8.418, 2.736], [8.089, 2.166, 8.943], [4.505, 3.545, 2.736], [9.134, 8.597, 8.753], [1.377, 8.426, 8.705], [7.261, 7.699, 4.48], [1.075, 5.821, 1.954], [8.266, 6.413, 2.179], [1.165, 8.042, 1.801], [7.231, 0.833, 4.523], [6.088, 6.127, 6.201], [6.482, 0.746, 0.245], [0.31, 3.834, 0.646], [2.023, 5.536, 9.195], [7.679, 4.713, 3.203], [2.482, 9.317, 5.491], [3.505, 6.452, 0.058]], "C": [[1.002, 1.321, 3.436], [5.336, 2.617, 6.817], [6.594, 1.693, 8.625], [0.123, 6.99, 2.553], [2.284, 5.097, 2.588], [8.688, 7.216, 4.982], [6.887, 4.538, 5.672], [7.467, 6.669, 7.335], [4.323, 4.576, 3.921], [6.225, 4.526, 8.54], [1.555, 2.878, 1.046], [8.329, 3.427, 0.426], [2.36, 2.709, 8.061], [8.242, 4.445, 4.754], [4.958, 9.436, 7.19], [5.976, 6.813, 4.712], [1.692, 0.481, 6.618], [3.1, 2.406, 5.364], [0.7, 8.831, 0.549], [7.61, 6.3, 0.683], [3.234, 5.593, 3.45], [0.669, 5.344, 0.498], [4.656, 5.973, 7.017], [6.778, 9.177, 3.907], [0.335, 5.729, 6.709], [2.228, 1.95, 9.425], [4.277, 0.836, 1.467], [5.505, 8.066, 1.729], [8.544, 2.991, 4.687], [7.582, 0.486, 1.385], [7.477, 2.167, 5.094]]}}, "run_times": ["melt and quenches on learned NEPs in LAMMPS, and an anneal on PET-MAD-S 1.6, 6 runs (99 to 101 atoms): 3,018 to 6,655 s each on 4 vCPUs (AMD EPYC, Intel Xeon).", "r²SCAN+rVV10 relaxation in VASP, 6 runs (99 to 101 atoms): 342 to 1,687 s each on 16 vCPUs (AMD EPYC, Intel Xeon).", "r²SCAN response to a field in VASP, 3 runs (99 to 101 atoms): 499 to 1,599 s each on 16 vCPUs (AMD EPYC, Intel Xeon).", "r²SCAN+rVV10 force constants in VASP, 3 runs (99 to 101 atoms): 418 to 676 s each on 16 vCPUs (AMD EPYC, Intel Xeon).", "r²SCAN+rVV10 elastic constants in VASP, 5 runs (99 to 101 atoms): 614 to 790 s each on 16 vCPUs (AMD EPYC, Intel Xeon).", "HSE06 levels in VASP, 4 runs (99 to 101 atoms): 33 to 53 s each on 16 vCPUs (AMD EPYC, Intel Xeon).", "r²SCAN optical spectrum in VASP, 4 runs (99 to 101 atoms): 127 to 241 s each on 16 vCPUs (AMD EPYC, Intel Xeon).", "r²SCAN response to a field in VASP, with no result: 46 s on 16 vCPUs (AMD EPYC).", "r²SCAN+rVV10 elastic constants in VASP, with no result: 403 s on 16 vCPUs (AMD EPYC)."]}